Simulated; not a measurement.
{"formula": "Mg4Rh7As6", "space_group": "Im-3m", "property": "orbital make-up of the electronic states", "method": {"name": "r²SCAN, with Löwdin's projections of the states", "program": "our DFT code", "known_error": "In our tests on 61 crystals, our DFT code and VASP agreed within 0.05 eV on a centre and 1 point on a share nine times in ten, but another choice of orbitals often changes a share by 10 to 60% of itself, and typically moves a centre by 0.1 eV, or by 0.3 for an early metal's d and 0.7 for a metal's p."}, "notes": ["Our DFT code projects the states on free atoms' orbitals, made orthogonal by Löwdin's method, and our own script averages over energy, so counts and shares are approximate.", "A shell's centre is the mean energy of the middle 80% of its filled states, over all its element's atoms, and its marks are the means around their 10% and 90% points. Its count includes its share of the bonds, so a formally empty shell has one too.", "Energies are from the Fermi level, and states are counted down to −12 eV, or −17 for As 4s and As 4p. A shell may have gaps between its marks, so its centre is a mean and needn't be a level. Weight in a distant band can pull a mark far out, and the centre too.", "Densities of states are of both spins, and are converged to about 5%, except beside narrow peaks and in dips. Those at the Fermi level are averaged over about 0.1 eV, so beside a steep edge they take in its tail.", "The rest of the states lies in shells that aren't named, such as most elements' outer s, or in no orbital, as between the atoms. Most metals' empty p shells aren't projected on, so their neighbours' counts and shares take in part of that weight."], "values": {"filled_shells": {"Rh 4d": {"electrons_per_atom": 8.4, "centre_eV": -3.02, "lower_mark_eV": -5.5, "upper_mark_eV": -1.3}, "As 4s": {"electrons_per_atom": 1.6, "centre_eV": -12.21, "lower_mark_eV": -13.4, "upper_mark_eV": -7.0}, "As 4p": {"electrons_per_atom": 3.7, "centre_eV": -4.64, "lower_mark_eV": -6.8, "upper_mark_eV": -1.5}}, "states_at_the_fermi_level_per_eV_per_atom": 0.33, "mean_states_per_eV_per_atom_in_ranges_from_the_fermi_level": {"−1.5 to 0 eV": 0.52, "−0.3 to 0 eV": 0.32, "0 to 0.3 eV": 0.34, "0 to 1.5 eV": 0.39}, "shares_at_the_fermi_level_percent": {"Rh 4d": 58, "As 4p": 25, "As 4s": 7, "the rest": 11}, "states_at_the_fermi_level_per_eV_per_atom_of_its_element": {"Rh 4d": 0.47, "As 4s": 0.066, "As 4p": 0.23}}, "structure": {"cell": {"a": 8.085}, "sites": [["Mg", "8c", 0.25, 0.25, 0.25], ["Rh", "2a", 0, 0, 0], ["Rh", "12d", 0.25, 0, 0.5], ["As", "12e", 0.3148, 0, 0]], "relaxed_in": "r²SCAN", "starting_structure": "a measured one from the Crystallography Open Database"}, "ground_state": {"method": "r²SCAN", "program": "our DFT code", "energy_above_hull_meV_per_atom": 0, "magnetic_order": "none"}, "notes_on_the_results": {"notes": ["Within 1.5 eV of the Fermi level the density of states, per eV and atom and averaged over about 0.1 eV, is highest (1.86) at −1.40 eV. It stays above half of that from −1.83 to −1.27 eV. Within 1.5 eV of the Fermi level it is lowest (0.18) at −0.60 eV."]}, "run_times": {"this_property": ["Our DFT code, r²SCAN single point with density of states (17 atoms, 6×6×6 k-mesh, 12×12×12 k-mesh for the density of states): 18 s on 16 vCPUs (AMD EPYC)."]}}